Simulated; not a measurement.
{"formula": "C14H12CuN4O4", "space_group": "C2/c", "property": "refractive index and optical absorption", "method": {"name": "r²SCAN+rVV10 by independent particles, moved to HSE06's gap, without excitons, local fields, phonons or spin–orbit coupling", "program": "dft", "known_error": "We have no test on magnets, and in our tests on 54 other crystals with direct gaps over 1.2 eV, it missed the refractive index measured below the gap by 3% on average."}, "notes": ["In a magnet one shift for all transitions is crude, and those within an ion's own shell, which colour many such crystals, are missing. Local fields would lower the index and the absorption most for light polarised perpendicular to its chains.", "The onsets share the error of HSE06's gap. In our tests on nine magnetic oxides of copper, HSE06's gap was always wider than the measured one, by 1.4 eV on average.", "Coordinates of k are in the reciprocal axes of the conventional cell.", "The remaining notes are on the crystal's structure and ground state.", "r²SCAN binds monovalent Cu in oxides too weakly against divalent Cu and the metal, by about 0.1 eV for each Cu atom in our test against measurement. So it makes Cu₂O unstable against CuO and Cu, though the real one is stable.", "Without a U, the gap in r²SCAN+rVV10 of a compound with moments on an open d shell can be several times too narrow.", "r²SCAN+rVV10 can choose the wrong magnetic order, or give one to a crystal that really has none."], "caution": "The crystal's structure or ground state is in some doubt; see the notes after the results.", "values": {"refractive_index_at_long_wavelengths": 1.73, "electronic_permittivity": 2.99, "refractive_index_at_589_nm": 1.76, "refractive_index_at_589_nm_by_polarisation": {"at 13° from c": 1.67, "along b": 1.74, "at 14° from a": 1.87}, "birefringence_at_long_wavelengths": 0.178, "birefringence_at_589_nm": 0.2, "abbe_number": 30, "onset_of_direct_absorption_at_1_per_μm_eV": 4.72, "onset_above_band_gap_eV": 0.66, "onset_of_direct_absorption_at_10_per_μm_eV": 4.95, "direct_absorption_at_589_nm_per_μm": 0, "efficiency_of_an_ideal_solar_cell_0.5_μm_thick_by_direct_absorption_percent": 0.0}, "structure": {"cell": {"a": 21.352, "b": 5.137, "c": 13.875, "beta": 116.45}, "sites": [["Cu", "4a", 0, 0, 0], ["C", "8f", 0.0327, 0.4508, 0.1465], ["C", "8f", 0.1121, 0.0627, 0.4565], ["C", "8f", 0.1272, 0.2339, 0.1786], ["C", "8f", 0.146, 0.4358, 0.2498], ["C", "8f", 0.1835, 0.1601, 0.4792], ["C", "8f", 0.2098, 0.3867, 0.5393], ["C", "8f", 0.2241, 0.0252, 0.4402], ["O", "8f", 0.0832, 0.1111, 0.8883], ["O", "8f", 0.0854, 0.1674, 0.5133], ["N", "8f", 0.0563, 0.2456, 0.1141], ["N", "8f", 0.0858, 0.4299, 0.7284], ["H", "8f", 0.0206, 0.5182, 0.3878], ["H", "8f", 0.0822, 0.2782, 0.774], ["H", "8f", 0.1587, 0.0803, 0.1702], ["H", "8f", 0.1779, 0.4913, 0.5689], ["H", "8f", 0.1958, 0.4888, 0.3142], ["H", "8f", 0.2028, 0.1494, 0.8935]], "relaxed_in": "r²SCAN+rVV10", "starting_structure": "a measured one from the Crystallography Open Database"}, "ground_state": {"method": "r²SCAN+rVV10", "program": "dft", "energy_above_hull_meV_per_atom": 207, "magnetic_order": "ferromagnetic", "kind_of_order_is_decided_in_this_method": false}, "notes_on_the_results": {"notes": ["Every transition is moved up by 1.53 eV, which makes the least direct gap 4.06 eV, as in HSE06. That is also its band gap.", "The transition across r²SCAN+rVV10's least direct gap, at the zone-boundary point k = (0.5, 0.5, −0.5), is forbidden or nearly so: its Kane energy 2|p|²/m is under 0.01 eV. The first transition at that point whose mean Kane energy is 1 eV or more lies 1.40 eV higher.", "Direct absorption that is under 1 per μm, but can still matter in a thick piece, begins at the least direct gap of 4.06 eV.", "The polarisations' onsets lie close together: their spread, from where one reaches 1 per μm to where all do, is 0.02 eV.", "Up to 11 eV, the mean ε₂, smoothed by 0.1 eV, has 6 peaks, of which the lowest in energy and the most prominent are 0.68 at 5.0 eV, 3.4 at 6.1 eV, 4.4 at 7.0 eV and 2.8 at 7.6 eV.", "The remaining notes are on the crystal's structure and ground state.", "The magnetic order is undecided, since the lowest states are too close to rank with confidence."]}, "run_times": {"this_property": ["HSE06 single point with band energies (70 atoms, 16 k-points, bands at 3 k-points, spin-polarised): 55 s on 32 vCPUs (AMD EPYC).", "r²SCAN+rVV10 single point with independent-particle optics (70 atoms, 60 k-points, 15-point k-mesh for the optics, 299 bands, k·p interpolation between the k-points, spin-polarised): 1.9 min on 16 vCPUs (AMD EPYC).", "r²SCAN+rVV10 single point with independent-particle optics (70 atoms, 60 k-points, 1 k-point for the optics, 97 empty bands, spin-polarised): 2.3 min on 16 vCPUs (Intel Xeon).", "Together these used 97 vCPU-minutes."]}}